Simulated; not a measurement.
{"formula": "Na2ZnGeS4", "space_group": "I-4", "property": "band gap under pressure", "method": {"name": "r²SCAN, from cells of slightly less and more volume with the shape and atoms relaxed, at 0 K", "program": "dft", "known_error": "In our tests of r²SCAN on nine mostly stiff crystals without moments, the gap's dE/d ln V was on average 1.0 eV from the measured one and its dE/dP 7 meV per GPa, though a soft crystal's error per GPa can be many times that."}, "notes": ["The remaining notes are on the crystal's structure and ground state.", "The gap in r²SCAN is typically 20 to 30% too narrow, by our tests."], "values": {"gap_slope_with_pressure_meV_per_GPa": 41.4, "gap_slope_with_log_volume_eV": -1.3, "least_direct_gap_slope_with_log_volume_eV": -1.3, "hydrostatic_bulk_modulus_GPa": 31.3}, "structure": {"cell": {"a": 6.353, "c": 9.014}, "sites": [["Na", "2a", 0, 0, 0], ["Na", "2c", 0, 0.5, 0.25], ["Zn", "2b", 0, 0, 0.5], ["Ge", "2d", 0, 0.5, 0.75], ["S", "8g", 0.1847, 0.2654, 0.6217]], "relaxed_in": "r²SCAN", "starting_structure": "a calculated one, made by putting other elements into a structure from the Materials Project or the Crystallography Open Database and relaxing it with the learned potential PET-OMat"}, "ground_state": {"method": "r²SCAN", "program": "dft", "energy_above_hull_meV_per_atom": 11, "band_gap_eV": 3.07, "magnetic_order": "none"}, "notes_on_the_results": {"notes": ["With 2% less and more volume (steps of 0.02 in ln V), and the shape and atoms relaxed, the pressure changes by +0.63 and −0.62 GPa, which is a bulk modulus of 31.3 GPa. Each 1% of volume changes a by −0.04% and c by 1.09%.", "The r²SCAN gap changes by +24 meV when squeezed and by −28 meV when stretched, so dE/d ln V is −1.30 eV and dE/dP is 41.4 meV per GPa.", "The gap stays direct, so the least direct gap has nearly the same slope."]}, "run_times": {"this_property": ["r²SCAN relaxation in a fixed cell, 7 runs (8 atoms, 6×6×6 k-mesh): from 4 s (1 step) to 6 s (3 steps) on 16 vCPUs (AMD EPYC), summing to 33 s.", "r²SCAN single point with band energies, 3 runs (8 atoms, 4×4×4 k-mesh, bands at 44 k-points): 6 to 7 s each on 4 vCPUs (AMD EPYC), summing to 20 s.", "Together these used 10 vCPU-minutes."]}}